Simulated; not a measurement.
{"formula": "K2Ga2O(BO3)2", "space_group": "P321", "property": "piezoelectric response", "method": {"name": "r²SCAN, from the Berry phases and stresses of strained cells, the Born charges and the vibrations at Γ, at 0 K", "program": "dft", "known_error": "In our tests of r²SCAN on three crystals like wurtzite, d₃₃ was 2 to 20% from the measured one, and a soft crystal's coefficients, or those whose electrons' and atoms' parts largely cancel, can be much further off."}, "notes": ["The coefficients are the independent ones of one domain, in Voigt's notation, with x along a and y in the plane of a and b. e is for a held strain, and d for a free crystal. Both change sign in the inverted crystal.", "The remaining notes are on the crystal's structure and ground state.", "The gap in r²SCAN is typically 20 to 30% too narrow, by our tests."], "caution": "Some of these results are doubtful; see the notes after them.", "values": {"largest_longitudinal_e_C_per_m2": null, "largest_longitudinal_d_pC_per_N": null, "largest_shear_d_pC_per_N": null, "size_of_hydrostatic_d_pC_per_N": null, "largest_longitudinal_g_mV_m_per_N": null, "largest_thickness_coupling_k2_percent": null, "largest_shear_thickness_coupling_k2_percent": null, "largest_clamped_film_e31f_C_per_m2": null, "largest_harvesting_figure_GPa": null, "e_C_per_m2": null, "d_pC_per_N": null}, "structure": {"cell": {"a": 8.569, "c": 8.721}, "sites": [["K", "3e", 0.3518, 0, 0], ["K", "3f", 0.3208, 0, 0.5], ["Ga", "2c", 0, 0, 0.2054], ["Ga", "2d", "1/3", "2/3", 0.2723], ["Ga", "2d", "1/3", "2/3", 0.6849], ["B", "6g", -0.0002, 0.6647, 0.7571], ["O", "1a", 0, 0, 0], ["O", "2d", "1/3", "2/3", 0.4785], ["O", "6g", 0.0741, 0.8446, 0.7229], ["O", "6g", 0.1022, 0.5824, 0.7531], ["O", "6g", 0.1792, 0.7425, 0.2029]], "relaxed_in": "r²SCAN", "starting_structure": "a measured one from the Crystallography Open Database"}, "ground_state": {"method": "r²SCAN", "program": "dft", "energy_above_hull_meV_per_atom": 0, "magnetic_order": "none"}, "notes_on_the_results": {"notes": ["The numbers that follow are only as calculated, and are too unsure to count as results. A small error in the forces would change the coefficients e by more than a quarter, mostly through the vibration at 21 cm⁻¹. That vibration's kinetic energy is 71% O and 15% K.", "Piezoelectric stress coefficients, with x along a and y in the plane of a and b: e₁₁ = −0.07 and e₁₄ = 0.02 C/m². Strain coefficients, for a free crystal, as calculated but too unsure to count: d₁₁ = −1.4 and d₁₄ = 2.6 pC/N.", "Elastic constants, with the atoms free and no field: C₁₁ = 112, C₁₂ = 52.0, C₁₃ = 34.5, C₃₃ = 69.9, C₄₄ = 12.8 and C₁₄ = 6.0 GPa.", "The longitudinal e is largest in size along a, at −0.07 C/m². Of that, +0.08 comes from the electrons with the atoms held, and −0.15 from the atoms' shifts, to which the vibration at 393 cm⁻¹ (59% O, 28% Ga and 12% B, by kinetic energy) gives −0.27.", "The coupling k² of a plate's longitudinal thickness vibration is too unsure to count as a result, since a strain or a vibration is so soft that a small error in its stiffness would change it by more than a quarter. A shear thickness vibration's k² is too unsure to count as a result, since a small error in the forces would change it by more than a quarter.", "A clamped film's transverse coefficient e₃₁,f is too unsure to count as a result, since a small error in the forces would change it by more than a quarter.", "The strain coefficients d are too unsure to count one by one, since together they would change by more than a quarter with C₁₁, C₂₂, … C₆₆ each 1 GPa stiffer and the vibrations stiffer by their likely error. Most of that change comes from the vibrations, the lowest of which is at 21 cm⁻¹. So stiffened, the largest longitudinal d would be 2.5 pC/N, a plate's largest voltage coefficient g would be 37.9 mV m/N and the largest shear coefficient would be 5.9 pC/N. The crystal isn't polar, so an equal pressure on all sides gives no polarisation.", "No total e here reaches 0.1 C/m², and two programs' values can differ by 0.02 C/m², so e and the figures that follow from it are rough.", "Those oversensitive figures came out as follows: the longitudinal k² 0.1%, the shear k² 0.3%, e₃₁,f 0.11 C/m², e₃₁,f²/ε 0.2 GPa, the largest longitudinal d 1.4 pC/N, a plate's largest g 20.7 mV m/N and the largest shear coefficient 3.3 pC/N.", "The lowest vibration at Γ, at 21 cm⁻¹, is too near zero to tell whether the crystal would distort."]}, "run_times": {"this_property": ["r²SCAN DFPT Γ-point phonons, permittivity and Born charges with their ground state (39 atoms, 18 k-points, further k-points of its own for the field's response): 6.6 min on 16 vCPUs (Intel Xeon).", "r²SCAN single point with Berry-phase polarisation (39 atoms, 3×3×3 k-mesh): 28 s on 4 vCPUs (Intel Xeon).", "r²SCAN single point with Berry-phase polarisation, 4 runs (39 atoms, 3×3×3 k-mesh): 14 to 24 s each on 16 vCPUs (Intel Xeon), summing to 78 s.", "Together these used 2.1 vCPU-hours."]}}